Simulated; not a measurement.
{"formula": "Ta4MoFe", "space_group": "P4/mmm", "property": "surface energy and work function", "of": {"face": "(1 0 0)", "termination": "half a plane of Ta2Mo, with Ta2Fe at 1.59 Å beneath it as cut"}, "method": {"name": "r²SCAN on a slab", "program": "dft", "known_error": "In our r²SCAN tests on four faces of Fe and Ni, work functions were 0.25 to 1.0 eV too low, and Fe's mean surface energy matched measurement; other magnets' are untested."}, "notes": ["The slab was started in the crystal's magnetic order, and no other was tried at the face.", "The surface stress is rough: in our test on one face of a metal, it went from 0.8 to 1.9 N/m with the mesh and the thickness.", "The moments are sizes, for each element's outermost atoms, however deep those lie. Each is within a sphere whose radius is about 0.4 of its atom's shortest bond, so a change in that bond at the face changes the value by that alone.", "The cut leaves half of one plane on each side, and a face that ends in a whole plane can have very different values.", "The cut breaks 29.1 Ta–Ta (2.87 to 3.18 Å), 12.9 Ta–Fe (2.70 Å), 12.9 Ta–Mo (2.75 Å) and 3.2 Mo–Mo (3.18 Å) bonds per nm², for the two new faces together.", "The slab is bare and stoichiometric. A learned potential (PET-OMat) chose its cut and starting positions, from which r²SCAN relaxed it. A reconstruction may have been missed, and no other thickness was tried.", "The values leave out spin–orbit coupling.", "The remaining notes are on the crystal's structure and ground state.", "r²SCAN puts the magnetic metals Cr, Fe and Co too low in energy beside many of their compounds, so one that has been made can seem unstable, most of all where that element is among its competing phases.", "r²SCAN can give a metal moments that are too large, or that the real one lacks, and can choose the wrong order."], "structure": {"cell": {"a": 3.176, "c": 9.739}, "sites": [["Ta", "2g", 0, 0, 0.347], ["Ta", "2h", 0.5, 0.5, 0.1638], ["Mo", "1a", 0, 0, 0], ["Fe", "1d", 0.5, 0.5, 0.5]], "relaxed_in": "r²SCAN", "starting_structure": "a calculated one from the Alexandria database", "slab": {"atoms": 48, "thickness_A": 12.7, "surface_cell": {"a": 3.18, "b": 19.48, "gamma": 90.0}}}, "values": {"surface_energy_J_per_m2": 3.31, "work_function_eV": 3.49, "tensile_surface_stress_averaged_over_directions_N_per_m": 2.3, "outer_atoms_move_out_from_slab_middle_A": {"Ta": -0.33, "Mo": -0.11}, "moment_within_spheres_of_topmost_atoms_μB": {"Fe": 1.55}, "their_moment_within_spheres_in_the_crystal_μB": {"Fe": 1.64}}, "ground_state": {"method": "r²SCAN", "program": "dft", "energy_above_hull_meV_per_atom": 17, "magnetic_order": "antiferromagnetic"}, "notes_on_the_results": {"notes": ["Another cut of this face gives 3.17 J/m², as the mean of its two sides."]}, "run_times": {"this_property": ["The learned potential PET-OMat, first guess at the structure, which DFT may not use (12 atoms): 11 s on 4 vCPUs (AMD EPYC).", "The learned potential PET-OMat, screening and relaxations of candidate slabs, 4 runs (at most 96 atoms): from 24 s (1 face) to 2.9 min (14 faces) on 16 vCPUs, summing to 4.6 min.", "r²SCAN relaxation in a fixed cell, 4 runs (spin-polarised, cell with vacuum): from 23 s (12 atoms, 144 k-points, 5 steps) to 10 min (60 atoms, 24 k-points, 7 steps) on 16 vCPUs (Intel Xeon), summing to 24 min.", "r²SCAN relaxation in a fixed cell (24 atoms, 72 k-points, spin-polarised, cell with vacuum, 6 steps): 6 s on one H100 GPU.", "r²SCAN single point, 8 runs (spin-polarised): from 44 s (12 atoms, 1,296 k-points) to 6.8 min (60 atoms, 36 k-points, cell with vacuum) on 16 vCPUs, summing to 26 min.", "r²SCAN single point (24 atoms, 162 k-points, spin-polarised, cell with vacuum): 6 s on one H100 GPU.", "Together these used 15 vCPU-hours and 12 s of an H100.", "These runs were for 5 cuts of its faces together."]}}